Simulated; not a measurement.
{"formula": "Zn3Ni2Mn4O12", "space_group": "C2/c", "property": "band gap", "method": {"name": "HSE06, without phonons or spin–orbit coupling", "program": "dft", "known_error": "In our tests on 44 magnetic insulators of 3d metals, HSE06 missed the measured gap, mostly an edge of absorption, by 0.7 eV on average, and was usually too wide."}, "notes": ["The least direct gap is taken within one spin.", "HSE06 can hold up moments and open a false gap in a compound that is really a metal, as many with one d electron or a mixed valence are.", "Coordinates of k are in the reciprocal axes of the conventional cell.", "The remaining notes are on the crystal's structure and ground state.", "r²SCAN+U can choose the wrong magnetic order, or give one to a crystal that really has none."], "structure": {"cell": {"a": 8.315, "b": 8.422, "c": 13.035, "beta": 107.79}, "sites": [["Zn", "4e", 0, 0.8646, 0.25], ["Zn", "8f", 0.1598, 0.3613, 0.5838], ["Ni", "8f", 0.0864, 0.2454, 0.1685], ["Mn", "4a", 0, 0, 0], ["Mn", "4c", 0.25, 0.25, 0], ["Mn", "8f", 0.1634, 0.493, 0.3338], ["O", "8f", 0.0229, 0.2248, 0.0041], ["O", "8f", 0.0747, 0.4946, 0.1775], ["O", "8f", 0.1043, -0.0005, 0.1632], ["O", "8f", 0.1562, 0.2703, 0.3293], ["O", "8f", 0.1733, 0.276, 0.843], ["O", "8f", 0.2385, 0.4942, 0.4865]], "relaxed_in": "r²SCAN+U (U = 2.4 eV on Ni and 1.7 eV on Mn)", "starting_structure": "a calculated one from the Materials Project"}, "values": {"band_gap_eV": 1.62, "gap_type": "indirect", "valence_top_at": "Γ", "conduction_bottom_at": "zone-boundary point k = (0, 1, 0)", "least_direct_gap_eV": 1.91, "least_direct_gap_at": "zone-boundary point k = (0, 1, 0)", "sizes_of_the_largest_moments_within_atomic_spheres_μB": {"Mn": 3.33, "Ni": 1.68}}, "ground_state": {"method": "r²SCAN+U", "program": "dft", "energy_above_hull_meV_per_atom": 12, "band_gap_eV": 0.37, "magnetic_order": "ferrimagnetic"}, "notes_on_the_results": {"notes": ["Both edges belong to the majority spin."]}, "run_times": {"this_property": ["HSE06 single point with band energies (42 atoms, 30 k-points, bands at 4 k-points, spin-polarised): 1.8 min on 32 vCPUs (AMD EPYC)."]}}